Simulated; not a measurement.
{"formula": "Mn2Co", "space_group": "Pnma", "property": "plasma frequency and Fermi velocity", "method": {"name": "r²SCAN", "program": "The DFT code and BoltzTraP2 26.3.1", "known_error": "In our tests on 28 metals, its plasma frequencies missed the measured ones by 13% in the median and were mostly too high, most of all in the magnets Fe and FeSn, at 1.7 and 2.6 times the measured."}, "notes": ["BoltzTraP2 interpolated the bands from 371 irreducible k-points. The sums over the Fermi surface are at 300 K, without spin–orbit coupling. The plasma frequency is Drude's, unscreened. All electrons are taken to have one mean free path λ, which isn't calculated. Correlations that make electrons heavier are left out.", "These are the figures of the magnetic order that is given, and can change much with that order.", "The remaining notes are on the crystal's structure and ground state.", "r²SCAN puts the magnetic metals Cr, Fe and Co too low in energy beside many of their compounds, so one that has been made can seem unstable, most of all where that element is among its competing phases.", "r²SCAN can give a metal moments that are too large, or that the real one lacks, and can choose the wrong order.", "r²SCAN's large moments on Mn made several metals' volumes over 5% too large in our tests."], "caution": "The crystal's structure or ground state is in some doubt; see the notes after the results.", "structure": {"cell": {"a": 5.076, "b": 4.133, "c": 7.263}, "sites": [["Mn", "4c", 0.014, 0.25, 0.2478], ["Mn", "4c", 0.1848, 0.25, 0.5808], ["Co", "4c", 0.172, 0.25, 0.9205]], "relaxed_in": "r²SCAN", "starting_structure": "a calculated one from the Alexandria database"}, "values": {"plasma_frequency_eV": 2.13, "rms_fermi_velocity_1e5_m_per_s": 1.8, "resistivity_times_mean_free_path_1e-16_ohm_m2": 21.4, "lowest_plasma_frequency_eV": 1.96, "highest_plasma_frequency_eV": 2.4, "resistivity_times_mean_free_path_along_best_axis_1e-16_ohm_m2": 16.7, "resistivity_times_mean_free_path_along_worst_axis_1e-16_ohm_m2": 25.0}, "ground_state": {"method": "r²SCAN", "program": "dft", "energy_above_hull_meV_per_atom": 152, "magnetic_order": "antiferromagnetic"}, "notes_on_the_results": {"notes": ["The plasma frequency is 2.40 eV along a, 1.99 along c and 1.96 along b, with a root mean square of 2.13. On their own k-mesh, these sums have 0.68 states per eV and atom at the Fermi level.", "The resistivity times λ is 16.7 × 10⁻¹⁶ Ω m² along a, 25.0 along c and 25.0 along b, with a harmonic mean of 21.4.", "The remaining notes are on the crystal's structure and ground state.", "The crystal's relaxation moved far from the starting structure.", "The crystal lies 152 meV per atom above another structure of this formula, one from our own calculations in space group I4/mmm."]}, "run_times": {"this_property": ["r²SCAN single point with band energies, 3 runs (12 atoms, 560 k-points, spin-polarised): from 34 s (bands at 144 k-points) to 56 s (bands at 320 k-points) on 16 vCPUs (AMD EPYC), summing to 2.1 min.", "BoltzTraP2, band interpolation and Boltzmann transport, 2 runs (12 atoms): 4 s (10 bands, 144 irreducible k-points) and 4 s (12 bands, 371 irreducible k-points) on 4 vCPUs (AMD EPYC).", "Together these used 34 vCPU-minutes."]}}